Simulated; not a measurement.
{"formula": "BaGe(BO3)2", "space_group": "R-3", "property": "large polarons", "method": {"name": "r²SCAN, by Fröhlich's model and Feynman's solution of it, from the band masses, the Born charges and the vibrations at Γ", "program": "dft", "known_error": "In our tests on six simple semiconductors and halides, the electrons' coupling lay within 20% of the value that follows from measurements in five (listed by Devreese, arXiv:cond-mat/0004497) and was half of it in CuCl (whose measured phonon we took from memory), and holes, edges of d or f bands and compounds of Pb, Bi or Po weren't tested."}, "notes": ["Masses are in electron masses, at the polar phonons' energy from each band edge, and α is the Fröhlich coupling. The model leaves out short-range forces, which can trap a carrier whatever its α.", "Here k is in the reciprocal vectors of the cell that is given.", "The remaining notes are on the crystal's structure and ground state.", "The gap in r²SCAN is typically 20 to 30% too narrow, by our tests."], "values": {"electron_frohlich_coupling": 4.39, "electron_polaron_binding_meV": 258, "electron_polaron_mass_m_e": 4.3, "hole_frohlich_coupling": 6.31, "hole_polaron_binding_meV": null, "hole_polaron_mass_m_e": null, "mean_longitudinal_polar_phonon_meV": 57}, "structure": {"cell": {"a": 4.852, "c": 17.273}, "sites": [["Ba", "3a", 0, 0, 0], ["Ge", "3b", 0, 0, 0.5], ["B", "6c", 0, 0, 0.2253], ["O", "18f", 0.0193, 0.4318, 0.8974]], "relaxed_in": "r²SCAN", "starting_structure": "a calculated one from the Open Quantum Materials Database"}, "ground_state": {"method": "r²SCAN", "program": "dft", "energy_above_hull_meV_per_atom": 30, "magnetic_order": "none"}, "notes_on_the_results": {"notes": ["ε∞ is 3.10 and ε₀ is 9.73, and 1/ε∞ − 1/ε₀, as a mean over directions, is 0.220. The longitudinal polar modes that screen most lie between 18 and 171 meV. One mean stands for them only roughly.", "Electrons, at the zone-boundary point k = (0, 0, 1.5): the conductivity mass is 1.2, and α uses ⟨√m⟩² = 1.4. Summed over the polar modes, α is 4.39, and with a mean phonon of 55 meV the length √(ħ/2mω) is 7.1 Å. The polaron is bound by 258 meV, and its mass is 4.3. With the band's anisotropy, the coupling is taken to add to the polaron's mass as α = 4.87 would in a round band. By direction and band, the masses run from about 0.90 to 5.2 or more, so one mass stands for them only roughly.", "Holes, at a point near k = (0, 0.3, 0.6): the conductivity mass is 2.7, and α uses ⟨√m⟩² = 2.9. Summed over the polar modes, α is 6.31, and with a mean phonon of 56 meV the length √(ħ/2mω) is 4.8 Å. The polaron is bound by 401 meV, and its mass is 35. By direction and band, the masses run from about 1.5 to 5.3 or more, so one mass stands for them only roughly. The polaron's binding and mass count as no value, since so strongly coupled a carrier may well trap itself and hop, which a large polaron's model doesn't describe. At 0.50 Å⁻¹ from this edge the band is still within 0.04 eV of it, where even the heaviest fitted mass would put it 0.18 eV away. So the band is flatter along that way than the model takes it to be, or has another valley there, and these carriers' values are rough."]}, "run_times": {"this_property": ["r²SCAN DFPT Γ-point phonons, permittivity and Born charges with their ground state (10 atoms, 81 k-points, further k-points of its own for the field's response): 13 s on 16 vCPUs (AMD EPYC).", "r²SCAN single point with band energies, 3 runs (10 atoms, 81 k-points): from 6 s (bands at 15 k-points) to 11 s (bands at 77 k-points) on 4 vCPUs (AMD EPYC), summing to 23 s.", "r²SCAN single point with band energies (10 atoms, 81 k-points, bands at 392 k-points): 14 s on 16 vCPUs (AMD EPYC).", "Together these used 8.7 vCPU-minutes."]}}